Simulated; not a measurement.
{"formula": "Sc6AgC3", "space_group": "P2_1/m", "property": "orbital make-up of the electronic states", "method": {"name": "r²SCAN, with Löwdin's projections of the states", "program": "our DFT code", "known_error": "In our tests on 61 crystals, our DFT code and VASP agreed within 0.05 eV on a centre and 1 point on a share nine times in ten, but another choice of orbitals often changes a share by 10 to 60% of itself, and typically moves a centre by 0.1 eV, or by 0.3 for an early metal's d and 0.7 for a metal's p."}, "notes": ["Our DFT code projects the states on free atoms' orbitals, made orthogonal by Löwdin's method, and our own script averages over energy, so counts and shares are approximate.", "A shell's centre is the mean energy of the middle 80% of its filled states, over all its element's atoms, and its marks are the means around their 10% and 90% points. Its count includes its share of the bonds, so a formally empty shell has one too.", "Energies are from the Fermi level, and states are counted down to −12 eV, or −17 for Sc 3d and C 2p. A shell may have gaps between its marks, so its centre is a mean and needn't be a level. Weight in a distant band can pull a mark far out, and the centre too.", "Densities of states are of both spins, and are converged to about 5%, except beside narrow peaks and in dips. Those at the Fermi level are averaged over about 0.1 eV, so beside a steep edge they take in its tail.", "The rest of the states lies in shells that aren't named, such as most elements' outer s, or in no orbital, as between the atoms. Most metals' empty p shells aren't projected on, so their neighbours' counts and shares take in part of that weight.", "The d shell of Sc is wide enough to take in part of the neighbours' states, so its weight in the filled states and at the Fermi level can be too high."], "structure": {"cell": {"a": 9.995, "b": 3.348, "c": 10.675, "beta": 107.92}, "sites": [["Sc", "2e", 0.0449, 0.25, 0.3854], ["Sc", "2e", 0.2548, 0.25, 0.67], ["Sc", "2e", 0.4502, 0.25, 0.2384], ["Sc", "2e", 0.6331, 0.25, 0.0482], ["Sc", "2e", 0.671, 0.25, 0.5609], ["Sc", "2e", 0.8473, 0.25, 0.8538], ["Ag", "2e", 0.1266, 0.25, 0.8919], ["C", "2e", 0.2446, 0.25, 0.2915], ["C", "2e", 0.4559, 0.25, 0.8542], ["C", "2e", 0.8457, 0.25, 0.4649]], "relaxed_in": "r²SCAN", "starting_structure": "a calculated one from the Alexandria database"}, "values": {"filled_shells": {"Sc 3d": {"electrons_per_atom": 1.7, "centre_eV": -2.02, "lower_mark_eV": null, "upper_mark_eV": -0.2}, "Ag 4d": {"electrons_per_atom": 9.7, "centre_eV": -5.29, "lower_mark_eV": -5.6, "upper_mark_eV": -4.8}, "C 2p": {"electrons_per_atom": 3.6, "centre_eV": -2.38, "lower_mark_eV": -3.6, "upper_mark_eV": -1.5}}, "states_at_the_fermi_level_per_eV_per_atom": 0.63, "mean_states_per_eV_per_atom_in_ranges_from_the_fermi_level": {"−1.5 to 0 eV": 0.38, "−0.3 to 0 eV": 0.6, "0 to 0.3 eV": 0.56, "0 to 1.5 eV": 0.67}, "shares_at_the_fermi_level_percent": {"Sc 3d": 76, "C 2p": 4, "Ag 4d": 1, "the rest": 19}, "states_at_the_fermi_level_per_eV_per_atom_of_its_element": {"Sc 3d": 0.8, "Ag 4d": 0.049, "C 2p": 0.081}}, "ground_state": {"method": "r²SCAN", "program": "our DFT code", "energy_above_hull_meV_per_atom": 34, "magnetic_order": "none"}, "notes_on_the_results": {"notes": ["Part of Sc 3d lies far down, among the s bands, which pull its lower mark down to −6.6 eV, so that isn't given as a value.", "Within 1.5 eV of the Fermi level the density of states, per eV and atom and averaged over about 0.1 eV, is highest (0.84) at the upper end of that range. Within 1.5 eV of the Fermi level it is lowest (0.12) at −1.15 eV."]}, "run_times": {"this_property": ["Our DFT code, r²SCAN single point with density of states (20 atoms, 176 k-points, 980-point k-mesh for the density of states): 68 s on 16 vCPUs (Intel Xeon)."]}}